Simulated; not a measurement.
{"formula": "Ca6In2N", "space_group": "Fm-3m", "property": "optical response and colour of a metal", "method": {"name": "r²SCAN", "program": "dft", "known_error": "In our tests on 21 metals, its reflectance near 633 nm missed the measured one by 4 percentage points in the median, but by 19 to 28 in copper, TiN and AuAl₂, and in an earlier test by 38 in VN."}, "notes": ["The spectrum is that of independent particles, without local fields or spin–orbit coupling. The free electrons' damping isn't calculated, but taken as 0.1 eV. The transitions between bands are smeared by 0.1 eV, and their lifetimes, which would smooth peaks and dips, are left out.", "A reflectance is a flat surface's at normal incidence, and the colour is that of its mirror reflection in daylight. They and ε are means over polarisations. The film is free-standing and has that mean ε, and the sunlight is AM1.5G. The sphere is far smaller than the wavelength, and a value for a range is a mean over photon energy. The dip is the lowest clear local minimum from 390 to 750 nm, and its place is only rough.", "These are the figures of the magnetic order that is given, and can change much with that order. The plasma energy and colour can be far off if the moments are false.", "The lowest plasmon is taken as the first energy at which ε₁ rises through zero with an ε₂ under 2, or under 5 if that zero is sharp. The strongest peak of energy loss can lie far higher.", "The remaining notes are on the crystal's structure and ground state.", "r²SCAN can give a metal moments that are too large, or that the real one lacks, and can choose the wrong order."], "caution": "The crystal's structure or ground state is in some doubt; see the notes after the results.", "structure": {"cell": {"a": 10.037}, "sites": [["Ca", "24e", 0.2372, 0, 0], ["In", "8c", 0.25, 0.25, 0.25], ["N", "4a", 0, 0, 0]], "relaxed_in": "r²SCAN", "starting_structure": "a calculated one from the Alexandria database"}, "values": {"lowest_plasmon_eV": 1.1, "interband_onset_eV": null, "width_of_clear_window_above_plasmon_eV": 0.0, "reflectance_percent": {"450 nm": 40, "550 nm": 48, "633 nm": 46, "650 nm": 46}, "permittivity_at_633_nm": {"ε1": 3.6, "ε2": 16}, "dip_in_reflectance": {"wavelength_nm": 470, "reflectance_percent": 39}, "interband_ε2": {"0.5 eV": 9.3, "0.75 eV": 3.4, "1 eV": 1.7, "1.25 eV": 2.9, "1.5 eV": 7.0, "2 eV": 15, "3 eV": 9.3, "5 eV": 5.9}, "colour_CIELAB": {"L*": 74, "a*": 0, "b*": 7, "C*": 7}, "sunlight_absorbed_by_an_opaque_piece_percent": 55, "daylight_through_a_10_nm_film_percent": 35, "absorption_of_a_small_sphere_in_water_um2_per_um3": {"400 to 700 nm": 22, "700 to 1350 nm": 11}, "mean_interband_ε2_from_800_to_2500_nm": 4.0}, "ground_state": {"method": "r²SCAN", "program": "dft", "energy_above_hull_meV_per_atom": 0, "magnetic_order": "ferromagnetic", "kind_of_order_is_decided_in_this_method": false}, "notes_on_the_results": {"notes": ["With the transitions between bands, the lowest plasmon lies at 1.10 eV, where the mean ε₁ rises through zero and ε₂, with the free electrons' part, is 2.8. With such a loss a zero counts only if its width is under a fifth of its energy, and this one's width is 0.17 eV, which depends on the assumed damping.", "Up to 8 eV, the mean ε₂ of the transitions between bands has a local peak of 16 at 1.9 eV. It is already over 1 at 0.3 eV, the lowest energy that is looked at, so no onset is given. It is over 1 at the plasmon, so no clear window, in which it would stay under 1, opens there.", "Between 0.5 and 5 eV, a small sphere of it in water absorbs with its most prominent peak at 1.01 eV, where its cross-section for each volume is 37 μm² per μm³ and ε is −3.2 + 2.9i. By 5 eV that cross-section has risen further, to 81. The sphere's plasmon needs ε₁ near −3.5 and a small ε₂.", "The remaining notes are on the crystal's structure and ground state.", "The magnetic order is undecided, since a rougher run with opposed spins, which are slight within the atomic spheres, ended near or below parallel spins and wasn't followed up."]}, "run_times": {"this_property": ["r²SCAN single point with independent-particle optics (9 atoms, 7×7×7 k-mesh, 146 bands, k·p interpolation between the k-points, spin-polarised): 90 s on 4 vCPUs (AMD EPYC)."]}}